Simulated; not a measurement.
{"formula": "C6H18CoHgN4S5Sb2", "space_group": "P-1", "property": "relaxed structure and formation energy", "method": {"name": "r²SCAN+rVV10", "program": "dft", "known_error": "On molecular and organic crystals with hydrogen in our tests, none with a Hubbard U, it put 14 formation energies 0.1 eV per atom below their measured enthalpies, and made volumes 5% too small, on average. Its competing phases and elements may have used any of our builds. Put on one zero, their energies agreed within 0.13 meV per atom in nine of ten, but about one magnetic run in fifty ended in another state."}, "notes": ["DFT took every step of the relaxation. No distortion of lower symmetry was looked for, except any that an order of spins or orbitals brings, so the crystal may be unstable against one.", "The values with spin–orbit coupling rest on a further run, with no atom moved and the spins started along c. All the others leave it out.", "The hull is built from a list of measured and predicted phases of these elements, in the same method. Most of those were relaxed by a learned potential and then loosely by DFT, which in a few left the potential's cell as it was.", "In our tests the cohesive energies of 22 transition metals missed by 0.4 eV per atom on average, and a compound carries its elements' errors in proportion.", "The formation energy leaves out zero-point energy, which matters with so much hydrogen, and in our tests those of compounds rich in N–H bonds lay 0.06 to 0.19 eV per atom below their measured enthalpies.", "An organic compound can lie far above the hull and still keep, since its bonds change only over high barriers.", "The groups are judged by their atoms' distances, and leave out bonds to metals.", "A label such as N1 counts that element's sites, in the structure's order.", "Our list of phases has no other structure of this formula, so none was compared.", "Without a U, the gap in r²SCAN+rVV10 of a compound with moments on an open d shell can be several times too narrow.", "r²SCAN+rVV10 can choose the wrong magnetic order, or give one to a crystal that really has none."], "structure": {"cell": {"a": 7.325, "b": 10.376, "c": 12.273, "alpha": 69.37, "beta": 78.31, "gamma": 86.62}, "sites": [["N", "2i", 0.0089, 0.2653, 0.2831], ["N", "2i", 0.1492, 0.9547, 0.2576], ["N", "2i", 0.2171, 0.2146, 0.0853], ["N", "2i", 0.4833, 0.2208, 0.2146], ["H", "2i", -0.0064, 0.106, 0.0744], ["H", "2i", 0.0073, 0.9391, 0.282], ["H", "2i", 0.0396, 0.358, -0.0146], ["H", "2i", 0.054, 0.3534, 0.2899], ["H", "2i", 0.0923, 0.7768, 0.6436], ["H", "2i", 0.1605, 0.6102, 0.8356], ["H", "2i", 0.1485, 0.787, 0.8185], ["H", "2i", 0.151, 0.8822, 0.1145], ["H", "2i", 0.1698, 0.4223, 0.0627], ["H", "2i", 0.1916, 0.119, 0.9612], ["H", "2i", 0.2064, 0.8698, 0.3106], ["H", "2i", 0.3601, 0.9578, 0.115], ["H", "2i", 0.3494, 0.6608, 0.9527], ["H", "2i", 0.4151, 0.3259, 0.931], ["H", "2i", 0.4287, 0.8609, 0.7799], ["H", "2i", 0.4402, 0.4133, 0.0948], ["H", "2i", 0.4839, 0.1618, 0.0171], ["H", "2i", 0.4791, 0.7282, 0.7354], ["Hg", "2i", 0.1688, 0.3391, 0.7212], ["Co", "2i", 0.2226, 0.1284, 0.2863], ["Sb", "2i", 0.2934, 0.5747, 0.3722], ["Sb", "2i", 0.4323, 0.1759, 0.5286], ["C", "2i", 0.0674, 0.6983, 0.8259], ["C", "2i", 0.092, 0.3327, 0.0683], ["C", "2i", 0.146, 0.104, 0.0559], ["C", "2i", 0.2082, 0.9662, 0.1321], ["C", "2i", 0.4096, 0.2547, 0.0223], ["C", "2i", 0.4956, 0.6832, 0.9088], ["S", "2i", 0.1529, 0.603, 0.2001], ["S", "2i", 0.1462, 0.3487, 0.4963], ["S", "2i", 0.2591, 0.0142, 0.4811], ["S", "2i", 0.3222, 0.0993, 0.7433], ["S", "2i", 0.4132, 0.5141, 0.6997]], "relaxed_in": "r²SCAN+rVV10", "before_relaxation": {"source": "a measured one from the Crystallography Open Database", "space_group": "P-1", "cell": {"a": 7.378, "b": 10.555, "c": 12.307, "alpha": 69.63, "beta": 77.74, "gamma": 85.72}, "sites": [["N", "2i", 0.011, 0.2636, 0.2862], ["N", "2i", 0.1496, 0.9515, 0.2653], ["N", "2i", 0.2174, 0.2047, 0.0917], ["N", "2i", 0.4847, 0.2133, 0.2165], ["H", "2i", 0.0081, 0.0996, 0.0787], ["H", "2i", 0.0263, 0.9389, 0.29], ["H", "2i", 0.0473, 0.34, 0.0014], ["H", "2i", 0.0534, 0.3389, 0.2909], ["H", "2i", 0.0803, 0.7707, 0.6505], ["H", "2i", 0.1403, 0.6206, 0.8313], ["H", "2i", 0.1409, 0.7743, 0.8177], ["H", "2i", 0.141, 0.8876, 0.13], ["H", "2i", 0.1639, 0.4026, 0.0633], ["H", "2i", 0.1876, 0.105, 0.9821], ["H", "2i", 0.2061, 0.8797, 0.3099], ["H", "2i", 0.3345, 0.9487, 0.1197], ["H", "2i", 0.3634, 0.6836, 0.9446], ["H", "2i", 0.4102, 0.3, 0.9473], ["H", "2i", 0.4297, 0.8527, 0.7788], ["H", "2i", 0.4511, 0.3907, 0.088], ["H", "2i", 0.4756, 0.1568, 0.0218], ["H", "2i", 0.4924, 0.7388, 0.74], ["Hg", "2i", 0.1766, 0.3511, 0.7152], ["Co", "2i", 0.2226, 0.1252, 0.2894], ["Sb", "2i", 0.2924, 0.5771, 0.3678], ["Sb", "2i", 0.4282, 0.1798, 0.5263], ["C", "2i", 0.0641, 0.7011, 0.8224], ["C", "2i", 0.0948, 0.3235, 0.0729], ["C", "2i", 0.1424, 0.0944, 0.0648], ["C", "2i", 0.2014, 0.9594, 0.1413], ["C", "2i", 0.4099, 0.2382, 0.027], ["C", "2i", 0.4939, 0.6968, 0.9081], ["S", "2i", 0.1451, 0.6007, 0.2023], ["S", "2i", 0.1531, 0.3562, 0.4953], ["S", "2i", 0.254, 0.019, 0.4886], ["S", "2i", 0.3269, 0.1121, 0.7385], ["S", "2i", 0.4162, 0.5093, 0.7081]]}}, "values": {"formation_energy_eV_per_atom": -0.22, "energy_above_hull_meV_per_atom": 88, "cohesive_energy_eV_per_atom": 3.85, "band_gap_eV": 2.08, "gap_is_direct": true, "least_direct_gap_eV": 2.08, "density_g_per_cm3": 3.15, "volume_Å3_per_atom": 11.55, "magnetic_order": "antiferromagnetic", "kind_of_order_is_decided_in_this_method": true, "net_moment_μB_per_formula_unit": 0.0, "formation_energy_with_spin_orbit_eV_per_atom": -0.22, "band_gap_with_spin_orbit_eV": 2.04, "covalent_groups_of_non_metals_per_formula_unit": {"C6H18N4": 1}, "dimensions_of_bonding": 2, "is_polar": false, "nearest_neighbours_Å": {"N–H": 1.02, "H–C": 1.09, "N–C": 1.47, "N–Co": 2.05, "Co–S": 2.33, "Sb–S": 2.41, "Hg–S": 2.48}, "neighbours": {"N1, N2 and N4": "2 H at 1.02 to 1.03 Å (106 to 107° apart), 1 C at 1.47 to 1.48 Å and 1 Co at 2.05 to 2.07 Å (C–N–Co 112 to 115°)", "N3": "3 C at 1.47 Å and 1 Co at 2.32 Å", "H1, H3, H6, H7, H8, H9, H10, H12, H13, H14, H16 and H17": "1 C at 1.09 to 1.10 Å", "H2, H4, H5 and H18": "1 N at 1.02 to 1.03 Å, facing 1 S at 2.50 to 2.73 Å (N–H···S 146 to 157°)", "H11": "1 N at 1.02 Å, facing 1 S at 3.39 Å (N–H···S 111°, beyond van der Waals contact)", "H15": "1 N at 1.03 Å, facing 1 S at 2.46 Å (N–H···S 160°)", "Hg": "4 S at 2.48 to 2.77 Å [HgS₄, with angles of 85 to 130°]", "Co": "4 N (1 at 2.05, 2 at 2.07 and 1 at 2.32 Å) and 1 S at 2.33 Å [distorted CoN₄S trigonal bipyramid]", "Sb1": "3 S (1 at 2.41, 1 at 2.45 and 1 at 2.47 Å) [SbS₃ trigonal pyramid]", "Sb2": "4 S at 2.44 to 2.92 Å [SbS₄, with angles of 85 to 169°; 1 more S at 3.50 Å]", "C1, C2, C3, C4, C5 and C6": "2 H at 1.09 to 1.10 Å (107 to 108° apart), 1 N at 1.47 to 1.48 Å and 1 C at 1.51 Å (N–C–C 108 to 110°)", "S1, S4 and S5": "1 Sb at 2.41 to 2.45 Å and 1 Hg at 2.48 to 2.62 Å (Sb–S–Hg 90 to 105°)", "S2": "2 Sb at 2.47 and 2.68 Å and 1 Hg at 2.77 Å", "S3": "1 Co at 2.33 Å and 2 Sb at 2.45 and 2.92 Å"}, "shortest_distances_of_other_pairs_Å": {"Hg–Sb": 3.57, "Co–Sb": 3.8, "Sb–Sb": 3.99}, "lowest_mixture_of_other_formulas": [{"formula": "NH4SbS2", "space_group": "C2/c", "share_of_atoms": 0.402, "formation_energy_eV_per_atom": -0.381, "structure_is_from": "our own calculations"}, {"formula": "NH3", "space_group": "P2_13", "share_of_atoms": 0.232, "formation_energy_eV_per_atom": -0.365, "structure_is_from": "the Materials Project"}, {"formula": "CH4", "space_group": "I-43m", "share_of_atoms": 0.14, "formation_energy_eV_per_atom": -0.258, "structure_is_from": "the Materials Project"}, {"formula": "C", "share_of_atoms": 0.134}, {"formula": "Co3S4", "space_group": "Fd-3m", "share_of_atoms": 0.054, "formation_energy_eV_per_atom": -0.559, "structure_is_from": "the Materials Project"}, {"formula": "Hg", "share_of_atoms": 0.027}, {"formula": "CoSbS", "space_group": "Pbca", "share_of_atoms": 0.012, "formation_energy_eV_per_atom": -0.405, "structure_is_from": "the Materials Project"}], "energy_above_that_mixture_meV_per_atom": 88}, "measured": ["Measured at an unlisted temperature: a = 7.378 Å, b = 10.555 Å, c = 12.307 Å, α = 69.63°, β = 77.74° and γ = 85.72° (Yue et al., Crystal Growth & Design, 2014; COD 4510255). The relaxed volume is 2.6% smaller. In the measured cell, the relaxed fractional coordinates put every atom but H within 0.17 Å of its measured place, and every H within 0.28 Å. A measured place of H is often rough, above all where it was found with X-rays, which hardly see H and put it too near the atom that it is bonded to.", "Measured: volume 11.86 Å³/atom (296 K, diffraction)."], "notes_on_the_results": {"notes": ["Through its 4 S, Hg shares an edge with 1 Sb, and corners with 3 Sb. Through its 4 N and 1 S, Co shares corners with 2 Sb. Through its 3 S, Sb1 shares corners with 3 Hg and 1 Sb (Sb–S–Sb 104°). Through its 4 S, Sb2 shares edges with 1 Hg and 1 Sb, and corners with 2 Co and 1 Sb (Sb–S–Sb 104°). That count leaves out C.", "The strongest bonds, judged by their lengths, form layers, and the shortest contact between those is H–H at 2.41 Å. Between atoms other than H it is C–C at 3.60 Å.", "Started from a learned potential's guess instead, DFT ends with 72 of the 74 atoms over 0.15 Å from the places that are given, by up to 0.90 Å for H, in a cell that is strained by up to 4%, and with other spins. That is 416 meV higher for all 74 atoms together, though on another k-mesh.", "The formation energy is relative to N₂ molecules, H₂ molecules, solid Hg, ferromagnetic fcc Co (lower in r²SCAN+rVV10 than its usual form), rhombohedral Sb, graphite and orthorhombic S₈.", "The band gap is direct, at Γ. The valence bands are as high at the zone-boundary point k = (0.5, 0, 0.5), to within 0.01 eV. Here k is in the reciprocal axes of the conventional cell."]}, "run_times": {"relaxation_and_ground_state": ["The learned potential PET-OMat, first guess at the structure, which DFT may not use (74 atoms): 41 s on 4 vCPUs (AMD EPYC).", "r²SCAN+rVV10 single point, 61 runs: from 8 s (74 atoms, 12 k-points, light settings) to 43 s (148 atoms, 6 k-points, spin-polarised, light settings) on 16 vCPUs (AMD EPYC), summing to 27 min.", "r²SCAN+rVV10 relaxation, 7 runs (74 atoms, spin-polarised): from 59 s (48 k-points, 2 steps) to 4.8 min (24 k-points, 20 steps) on 16 vCPUs (AMD EPYC), summing to 13 min.", "r²SCAN+rVV10 single point with band energies, 3 runs (74 atoms, spin-polarised): from 37 s (12 k-points, bands at 13 k-points) to 2.7 min (48 k-points, bands at 74 k-points) on 16 vCPUs (AMD EPYC), summing to 5.0 min.", "r²SCAN+rVV10+SOC single point with band energies (74 atoms, 12 k-points, bands at 13 k-points): 2.2 min on 16 vCPUs (AMD EPYC).", "Together these used 13 vCPU-hours."]}}